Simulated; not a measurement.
{"formula": "Cs3Cu3P2", "space_group": "R-3m", "property": "Bader charges", "method": {"name": "r²SCAN+rVV10, with Bader's analysis of the density", "program": "our DFT code", "known_error": "In our tests on over 100 crystals, our DFT code's and VASP's mean charges of an element differed by 0.01 e in the median, and by about 0.3 e at most, in perchlorates, where our DFT code's match a calculation with all the electrons."}, "notes": ["Sites are numbered by element in the order of the structure's list, and are given only where an element's atoms differ by 0.05 e or more.", "A Bader charge is not an oxidation state: in a salt it's usually smaller, and in an alloy it also counts how the atoms share the space.", "Our own script averages the atoms' charges, and gives any maximum of the density on a bond between two like atoms of a non-metal or metalloid to those atoms.", "The remaining notes are on the crystal's structure and ground state.", "The gap in r²SCAN+rVV10 is typically 20 to 30% too narrow, by our tests."], "structure": {"cell": {"a": 6.149, "c": 20.459}, "sites": [["Cs", "3a", 0, 0, 0], ["Cs", "6c", 0, 0, 0.4082], ["Cu", "9d", 0.5, 0, 0.5], ["P", "6c", 0, 0, 0.2322]], "relaxed_in": "r²SCAN+rVV10", "starting_structure": "a calculated one, made by putting other elements into a structure from the Materials Project or the Crystallography Open Database and relaxing it with the learned potential PET-OMat"}, "values": {"mean_charges_e": {"Cs": 0.71, "Cu": 0.01, "P": -1.07}, "charges_of_unlike_sites_e": {"Cs1": 0.74, "Cs2": 0.69}, "mean_basin_volumes_Å3": {"Cs": 35.0, "Cu": 19.6, "P": 29.8}}, "ground_state": {"method": "r²SCAN+rVV10", "program": "our DFT code", "energy_above_hull_meV_per_atom": 0, "magnetic_order": "none"}, "run_times": {"this_property": ["Our DFT code, r²SCAN+rVV10 single point with Bader charges (8 atoms, 196 k-points): 35 s on 4 vCPUs (Intel Xeon)."]}}